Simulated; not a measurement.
{"formula": "C10H5N3O2", "space_group": "Pna2_1", "property": "electric field gradients and quadrupole couplings", "method": {"name": "r²SCAN+rVV10", "program": "dft", "known_error": "In our tests on 74 crystals, 83 quadrupole couplings of various elements lay typically 10% from the measured ones, and within 25% four times in five, though small ones can be far off."}, "notes": ["The gradients are for atoms at rest. Vzz is the tensor's principal value of largest size. A coupling is the size of eQVzz/h, for the isotope's tabulated quadrupole moment Q (Stone, IAEA, INDC(NDS)-0833, 2021). A site's number counts its element's sites in the structure's order.", "Our tests had no ²H, and no ¹⁴N in a molecule. Where water or a CH₃, NH₃ or NH₄ group turns, a measured coupling is an average, and can be far smaller.", "The remaining notes are on the crystal's structure and ground state.", "In a crystal of molecules, the gap in r²SCAN+rVV10 was typically 35 to 45% narrower than by G₀W₀ in our tests."], "structure": {"cell": {"a": 19.302, "b": 3.676, "c": 11.745}, "sites": [["C", "4a", 0.0234, 0.2182, 0], ["C", "4a", 0.03, 0.1053, 0.1153], ["C", "4a", 0.0322, 0.6016, 0.4552], ["C", "4a", 0.079, 0.1105, 0.9278], ["C", "4a", 0.0965, 0.4973, 0.5086], ["C", "4a", 0.1134, 0.5674, 0.623], ["C", "4a", 0.1459, 0.3273, 0.4378], ["C", "4a", 0.1778, 0.4765, 0.6647], ["C", "4a", 0.2104, 0.2313, 0.4794], ["C", "4a", 0.225, 0.3089, 0.5925], ["H", "4a", 0.0285, 0.5399, 0.365], ["H", "4a", 0.0773, 0.6968, 0.6803], ["H", "4a", 0.133, 0.2722, 0.3497], ["H", "4a", 0.1909, 0.532, 0.7523], ["H", "4a", 0.2485, 0.099, 0.4263], ["O", "4a", 0.1701, 0.5102, 0.0815], ["O", "4a", 0.1933, 0.809, 0.2359], ["N", "4a", 0.0349, 0.0073, 0.2085], ["N", "4a", 0.1236, 0.0076, 0.8705], ["N", "4a", 0.2077, 0.703, 0.1399]], "relaxed_in": "r²SCAN+rVV10", "starting_structure": "a measured one from the Crystallography Open Database"}, "values": {"sites": {"C1": {"Vzz_1e21_V_per_m2": 1.5, "asymmetry": 0.3}, "C2": {"Vzz_1e21_V_per_m2": -3.24, "asymmetry": 0.03}, "C3": {"Vzz_1e21_V_per_m2": 4.41, "asymmetry": 0.23}, "C4": {"Vzz_1e21_V_per_m2": -3.16, "asymmetry": 0.03}, "C5": {"Vzz_1e21_V_per_m2": 2.65, "asymmetry": 0.47}, "C6": {"Vzz_1e21_V_per_m2": 3.35, "asymmetry": 0.2}, "C7": {"Vzz_1e21_V_per_m2": 3.59, "asymmetry": 0.19}, "C8": {"Vzz_1e21_V_per_m2": 3.49, "asymmetry": 0.29}, "C9": {"Vzz_1e21_V_per_m2": 3.32, "asymmetry": 0.27}, "C10": {"Vzz_1e21_V_per_m2": -3.33, "asymmetry": 0.41}, "H1": {"Vzz_1e21_V_per_m2": 2.69, "asymmetry": 0.08, "isotope": "2H", "quadrupole_coupling_size_MHz": 0.186, "highest_NQR_line_MHz": 0.143}, "H2": {"Vzz_1e21_V_per_m2": 2.85, "asymmetry": 0.07, "isotope": "2H", "quadrupole_coupling_size_MHz": 0.197, "highest_NQR_line_MHz": 0.151}, "H3": {"Vzz_1e21_V_per_m2": 2.78, "asymmetry": 0.07, "isotope": "2H", "quadrupole_coupling_size_MHz": 0.192, "highest_NQR_line_MHz": 0.147}, "H4": {"Vzz_1e21_V_per_m2": 2.89, "asymmetry": 0.04, "isotope": "2H", "quadrupole_coupling_size_MHz": 0.2, "highest_NQR_line_MHz": 0.152}, "H5": {"Vzz_1e21_V_per_m2": 2.87, "asymmetry": 0.04, "isotope": "2H", "quadrupole_coupling_size_MHz": 0.198, "highest_NQR_line_MHz": 0.151}, "O1": {"Vzz_1e21_V_per_m2": -22.5, "asymmetry": 0.63, "isotope": "17O", "quadrupole_coupling_size_MHz": 13.9, "highest_NQR_line_MHz": 3.91}, "O2": {"Vzz_1e21_V_per_m2": -22.5, "asymmetry": 0.62, "isotope": "17O", "quadrupole_coupling_size_MHz": 13.9, "highest_NQR_line_MHz": 3.92}, "N1": {"Vzz_1e21_V_per_m2": -8.14, "asymmetry": 0.1, "Vzz_axis": "towards a neighbouring C", "isotope": "14N", "quadrupole_coupling_size_MHz": 4.02, "highest_NQR_line_MHz": 3.11}, "N2": {"Vzz_1e21_V_per_m2": -8.16, "asymmetry": 0.19, "Vzz_axis": "towards a neighbouring C", "isotope": "14N", "quadrupole_coupling_size_MHz": 4.03, "highest_NQR_line_MHz": 3.22}, "N3": {"Vzz_1e21_V_per_m2": -2.4, "asymmetry": 0.04, "Vzz_axis": "at 62° to its shortest bond (to O)", "isotope": "14N", "quadrupole_coupling_size_MHz": 1.19, "highest_NQR_line_MHz": 0.902}}}, "ground_state": {"method": "r²SCAN+rVV10", "program": "dft", "energy_above_hull_meV_per_atom": 488, "magnetic_order": "none"}, "notes_on_the_results": {"notes": ["By Löwdin's projections, N1's p orbital along the axis of Vzz holds 1.49 electrons, and the two across it 1.10 each on average; N2's p orbital along the axis of Vzz holds 1.49 electrons, and the two across it 1.09 each on average; N3's p orbital along the axis of Vzz holds 1.13 electrons, and the two across it 1.06 each on average. These counts move charge from anions to cations, so they compare only between sites with like neighbours, and to about 0.03 electron. In our tests such counts followed large changes of a gradient, but not always those of about 10%.", "The remaining notes are on the crystal's structure and ground state.", "Its volume ends 8% smaller than in the measured structure from which it began. The calculation leaves out thermal and zero-point expansion."]}, "run_times": {"this_property": ["r²SCAN+rVV10 single point with electric field gradients (80 atoms, 60 k-points): 1.8 min on 16 vCPUs (Intel Xeon).", "r²SCAN+rVV10 single point (80 atoms, 60 k-points): 36 s on 16 vCPUs (AMD EPYC).", "Together these used 39 vCPU-minutes."]}}